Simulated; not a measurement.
{"formula": "GaRuO4", "space_group": "P2_1/c", "property": "Bader charges", "method": {"name": "r²SCAN, with Bader's analysis of the density", "program": "our DFT code", "known_error": "In our tests on over 100 crystals, our DFT code's and VASP's mean charges of an element differed by 0.01 e in the median, and by about 0.3 e at most, in perchlorates, where our DFT code's match a calculation with all the electrons."}, "notes": ["Sites are numbered by element in the order of the structure's list, and are given only where an element's atoms differ by 0.05 e or more.", "A Bader charge is not an oxidation state: in a salt it's usually smaller, and in an alloy it also counts how the atoms share the space.", "Our own script averages the atoms' charges, and gives any maximum of the density on a bond between two like atoms of a non-metal or metalloid to those atoms.", "The remaining notes are on the crystal's structure and ground state.", "r²SCAN can choose the wrong magnetic order, or give one to a crystal that really has none."], "caution": "The crystal's structure or ground state is in some doubt; see the notes after the results.", "values": {"mean_charges_e": {"Ga": 2.05, "Ru": 2.19, "O": -1.06}, "charges_of_unlike_sites_e": {"O1": -1.1, "O2": -1.02}, "mean_basin_volumes_Å3": {"Ga": 7.0, "Ru": 9.7, "O": 11.3}}, "structure": {"cell": {"a": 5.458, "b": 4.538, "c": 5.451, "beta": 113.33}, "sites": [["Ga", "2a", 0, 0, 0], ["Ru", "2d", 0.5, 0, 0.5], ["O", "4e", 0.1586, 0.193, 0.3537], ["O", "4e", 0.3502, 0.7015, 0.6594]], "relaxed_in": "r²SCAN", "starting_structure": "a calculated one from the Alexandria database"}, "ground_state": {"method": "r²SCAN", "program": "our DFT code", "energy_above_hull_meV_per_atom": 5, "magnetic_order": "antiferromagnetic"}, "notes_on_the_results": {"notes": ["The remaining notes are on the crystal's structure and ground state.", "Without a U, the gap in r²SCAN of a compound with moments on an open d shell can be several times too narrow.", "The ground state leaves out spin–orbit coupling, which is strong on Ru, and can change or remove the moments, and with them the order and any gap."]}, "run_times": {"this_property": ["Our DFT code, r²SCAN single point with Bader charges (24 atoms, 168 k-points, spin-polarised): 57 s on 16 vCPUs (Intel Xeon)."]}}